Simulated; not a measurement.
{"formula": "Tl2S5", "space_group": "P2_12_12_1", "property": "orbital make-up of the electronic states", "method": {"name": "r²SCAN+rVV10, with Löwdin's projections of the states", "program": "our DFT code", "known_error": "In our tests on 61 crystals, our DFT code and VASP agreed within 0.05 eV on a centre and 1 point on a share nine times in ten, but another choice of orbitals often changes a share by 10 to 60% of itself, and typically moves a centre by 0.1 eV, or by 0.3 for an early metal's d and 0.7 for a metal's p."}, "notes": ["Our DFT code projects the states on free atoms' orbitals, made orthogonal by Löwdin's method, and our own script averages over energy, so counts and shares are approximate.", "A shell's centre is the mean energy of the middle 80% of its filled states, over all its element's atoms, and its marks are the means around their 10% and 90% points. Its count includes its share of the bonds, so a formally empty shell has one too.", "Energies are from the valence-band top, and states are counted down to −17 eV. A shell may have gaps between its marks, so its centre is a mean and needn't be a level. Weight in a distant band can pull a mark far out, and the centre too.", "The shares of the highest filled and the lowest empty state are means over any states that are degenerate with them. Those within 0.3 eV can differ, since a flatter band nearby can outweigh that state.", "The rest of the states lies in shells that aren't named, such as most elements' outer s, or in no orbital, as between the atoms.", "These states are calculated without spin–orbit coupling, which would split Tl 6p.", "The remaining notes are on the crystal's structure and ground state.", "The gap in r²SCAN+rVV10 is typically 20 to 30% too narrow, by our tests."], "structure": {"cell": {"a": 6.53, "b": 6.656, "c": 16.552}, "sites": [["Tl", "4a", 0.075, 0.2047, 0.3516], ["Tl", "4a", 0.1635, 0.4018, 0.9684], ["S", "4a", 0.0683, 0.7473, 0.327], ["S", "4a", 0.0745, 0.6211, 0.6997], ["S", "4a", 0.082, 0.3687, 0.6247], ["S", "4a", 0.0759, 0.9339, 0.9792], ["S", "4a", 0.2692, 0.8312, 0.6493]], "relaxed_in": "r²SCAN+rVV10", "starting_structure": "a measured one from the Crystallography Open Database"}, "values": {"filled_shells": {"Tl 6s": {"electrons_per_atom": 1.9, "centre_eV": -4.27, "lower_mark_eV": -6.4, "upper_mark_eV": -1.1}, "Tl 6p": {"electrons_per_atom": 0.9, "centre_eV": null, "lower_mark_eV": null, "upper_mark_eV": -0.5}, "S 3p": {"electrons_per_atom": 4.2, "centre_eV": -3.4, "lower_mark_eV": -8.1, "upper_mark_eV": -0.5}}, "shares_within_0.3_eV_of_the_valence_band_top_percent": {"S 3p": 81, "Tl 6s": 9, "Tl 6p": 6, "the rest": 4}, "shares_within_0.3_eV_of_the_conduction_band_bottom_percent": {"S 3p": 55, "Tl 6p": 24, "Tl 6s": 1, "the rest": 20}, "shares_of_the_highest_filled_state_percent": {"S 3p": 81, "Tl 6s": 9, "Tl 6p": 6, "the rest": 4}, "shares_of_the_lowest_empty_state_percent": {"S 3p": 50, "Tl 6p": 27, "Tl 6s": 1, "the rest": 22}}, "ground_state": {"method": "r²SCAN+rVV10", "program": "our DFT code", "energy_above_hull_meV_per_atom": 0, "magnetic_order": "none"}, "notes_on_the_results": {"notes": ["Part of Tl 6p lies far down, among the s bands, which pull its lower mark down to −11.9 eV, and can pull its centre too, which comes out at −3.82 eV, so neither is given as a value."]}, "run_times": {"this_property": ["Our DFT code, r²SCAN+rVV10 single point with density of states (28 atoms, 48 k-points, 324-point k-mesh for the density of states): 2.0 min on 16 vCPUs (AMD EPYC)."]}}